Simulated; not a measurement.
{"material": "amorphous SiO₂/largely crystalline HfO₂ with an oxide layer of 50% Ga and 50% Po", "family": "dipole layers between amorphous silica and largely crystalline hafnia", "design": {"dopant": "Ga", "codopant": "Po", "share": 50}, "added_cations_1e14_per_cm2": {"Ga": 3.63, "Po": 3.63}, "method": "Learned potentials made this structure. NEP89 quenched the two films, and PET-MAD relaxed them, and then, with every mass set to 25 u, melted the middle of the stack at 5000 K, held it at 3200 K for 4.5 ps, cooled it to 1400 K in 9 ps and then to 100 K, and relaxed it. r²SCAN at 500 eV (PAW, Γ point, dipole correction) then relaxed it for up to 12 steps, towards 0.12 eV/Å. Atoms tagged 0 stayed where the potentials put them, and those tagged 2 moved as one body. The undoped stacks' and crystalline oxides' values were calculated beforehand in the DFT code, with the same PAW files. A threshold shift is the vacuum step of a blank, which is the same stack with a layer of HfO₂, less this stack's.", "check_against_measurements": "This method missed its check: for six elements, differences between mean shifts were 0.32 V off, where 0.25 was allowed and predicting no change gives 0.44. That supports a large change's direction, and not its size. The other quantities are unchecked. No measured shift was compared for Ga. No measured shift was compared for Po.", "limits": "There is no silicon channel, gate metal or fixed charge, and the layer was put at the interface by hand. The potentials have no explicit long-range electrostatics. PET-MAD's energies favour large dipoles more than r²SCAN's do, so it probably exaggerates differences between layers. The slab's free faces can set its gap. The melt's height is fixed by an assumed volume for each oxide, which the added thickness mostly repeats.", "note": "This is one small glass. Its step scatters from glass to glass by 0.6 to 1.2 V, depending on the layer, so only the mean of many is a prediction. A state's shares are as the DFT code divides it among the atoms, and another division would give other shares.", "zero_of_the_shifts": "The blank only adds HfO₂ to HfO₂, which should shift nothing, yet its vacuum step lies 0.26 ± 0.05 V from that of the stack with no layer, for an unknown cause. So the zero of these shifts is unsure by about that much, and those from the blank were mostly more negative than the measured ones.", "threshold_shift_of_all_cells_V": {"mean": -0.516, "standard_error": 0.066, "cells": 127, "mean_from_the_stack_with_no_layer": -0.252}, "r2SCAN": {"vacuum_step_hafnia_less_silica_eV": -1.014, "slab_gap_eV": 3.268, "highest_filled_state_shares": {"O": 0.86, "Si": 0.01, "Hf": 0.01, "Ga": 0.01, "Po": 0.11}, "lowest_empty_state_shares": {"O": 0.45, "Si": 0.02, "Hf": 0.02, "Ga": 0.02, "Po": 0.49}, "threshold_shift_V": -0.352, "largest_force_left_eV_per_angstrom": 0.063, "dopants": {"Ga": {"effective_coordination_number": 4.12, "oxygen_bond_angstrom": 1.863, "share_of_its_oxygens_on_Si": 0.36, "share_of_its_oxygens_on_Hf": 0.5}, "Po": {"effective_coordination_number": 3.4, "oxygen_bond_angstrom": 2.034, "share_of_its_oxygens_on_Si": 0.36, "share_of_its_oxygens_on_Hf": 0.43}}, "Si_O_Si_bridges": 40, "oxygens_on_one_Si": 16, "O_O_bonds": 0}, "structure_from_the_learned_potentials": {"cell_angstrom": [10.5, 10.5, 29.0], "elements": "O O O O O Si Si O Si Si Si Si O O O O O O Si O O O Si O Si Si O Si Si O O O O O O Si O O O O Si O O O O Si Si Si O O O Si Si Si O O O O O O O Si O O O Si O O Si Si O O Hf O O O Hf Hf O O O O Hf O O Hf O O Hf O Hf O O O Hf O O O O O Hf Hf O O O O O O O Hf O O O O O O O Hf Hf Hf Hf O O O O O Hf O O Hf Hf O O Hf Hf O O Hf Hf O Hf Hf O O O Ga O O Ga Ga O O O Ga Po Po Po O O O O O O O Po O", "tags": "0001110111010010110000111011001110100011000101001010110000100111100011111221121121211121112222111222211222222112111211222111222222121121121112211111111111111111111111", "positions_angstrom": [[0.65, 7.372, 8.616], [7.923, 1.244, 8.844], [8.606, 9.774, 5.831], [5.829, 10.401, 17.656], [5.09, 9.657, 12.149], [7.541, 7.1, 9.968], [7.054, 9.508, 6.274], [3.348, 0.779, 10.998], [8.014, 2.832, 9.197], [5.466, 8.095, 11.926], [3.577, 5.791, 7.206], [9.269, 10.174, 16.325], [9.646, 9.429, 8.139], [1.666, 3.479, 5.279], [8.935, 7.863, 10.105], [0.365, 2.667, 7.377], [10.381, 3.699, 12.52], [2.559, 5.165, 11.27], [6.63, 6.561, 7.009], [2.725, 1.775, 6.901], [2.504, 6.864, 6.607], [7.392, 6.573, 8.454], [6.394, 0.554, 16.289], [0.955, 1.931, 10.984], [6.553, 4.546, 11.121], [6.426, 0.661, 8.582], [5.662, 0.503, 9.964], [0.049, 3.29, 10.971], [10.016, 9.482, 6.571], [9.395, 3.806, 5.507], [9.133, 2.997, 10.301], [7.606, 5.748, 10.864], [7.754, 10.332, 15.755], [0.58, 0.2, 6.388], [5.579, 1.758, 12.365], [1.262, 1.297, 7.391], [8.175, 3.65, 7.82], [7.003, 2.709, 5.58], [6.68, 3.394, 10.001], [6.304, 7.384, 13.1], [0.353, 3.848, 6.231], [1.536, 0.612, 8.819], [5.041, 6.431, 7.298], [10.46, 3.741, 16.01], [3.737, 4.37, 6.46], [6.82, 7.688, 19.034], [5.783, 1.675, 5.889], [3.136, 2.977, 5.895], [6.906, 4.219, 12.694], [4.432, 2.27, 5.162], [3.736, 5.295, 13.647], [7.929, 3.869, 6.233], [2.31, 4.498, 9.803], [2.221, 1.52, 10.073], [6.676, 9.743, 7.847], [6.801, 7.912, 6.104], [5.627, 1.62, 7.524], [6.175, 0.134, 5.448], [10.073, 8.124, 13.015], [0.434, 5.36, 6.847], [0.163, 8.031, 6.154], [10.215, 8.502, 9.356], [0.542, 9.303, 10.493], [6.275, 7.962, 10.51], [6.617, 2.131, 16.514], [0.928, 6.899, 7.06], [2.892, 5.455, 8.638], [7.207, 5.324, 6.122], [4.956, 0.613, 11.41], [3.828, 5.717, 12.07], [2.876, 2.964, 9.594], [0.699, 4.357, 9.916], [10.439, 2.66, 17.745], [1.58, 0.093, 21.825], [10.324, 8.198, 23.835], [1.044, 0.23, 13.396], [8.805, 4.887, 15.901], [3.328, 1.509, 22.308], [1.567, 6.613, 18.092], [10.372, 1.159, 20.26], [6.829, 0.14, 23.78], [6.94, 1.211, 20.163], [10.326, 6.758, 22.311], [6.879, 9.16, 19.686], [3.998, 7.331, 11.89], [8.614, 5.201, 19.654], [5.076, 7.872, 22.021], [3.674, 9.252, 19.427], [1.456, 10.38, 19.722], [3.269, 3.921, 19.943], [5.077, 9.346, 23.41], [8.588, 5.344, 21.825], [3.327, 0.14, 23.781], [8.574, 7.87, 22.023], [3.112, 2.452, 18.452], [3.194, 1.144, 20.138], [1.455, 9.057, 18.145], [6.823, 8.198, 23.838], [5.076, 2.624, 22.018], [6.828, 5.389, 23.78], [5.077, 4.095, 23.408], [1.588, 5.182, 19.537], [8.294, 3.164, 14.604], [10.33, 5.389, 23.785], [3.327, 5.39, 23.783], [3.328, 8.2, 23.836], [8.588, 0.092, 21.825], [1.579, 5.342, 21.826], [10.329, 0.138, 23.783], [10.31, 7.822, 18.328], [10.271, 4.021, 19.411], [8.577, 2.621, 22.023], [3.452, 6.47, 19.891], [5.319, 4.514, 17.886], [8.233, 4.318, 17.772], [1.576, 7.871, 22.024], [10.363, 6.472, 20.057], [3.179, 7.957, 18.013], [3.325, 6.76, 22.31], [6.824, 6.76, 22.311], [1.577, 9.345, 23.41], [5.635, 7.399, 17.919], [6.539, 6.563, 20.2], [1.807, 3.916, 17.881], [5.082, 0.097, 21.825], [10.329, 2.948, 23.832], [8.577, 9.344, 23.41], [6.825, 2.95, 23.834], [1.58, 2.621, 22.021], [1.579, 4.094, 23.41], [8.708, 0.08, 19.692], [3.329, 2.949, 23.835], [3.452, 9.158, 16.397], [4.963, 5.005, 19.811], [6.826, 1.511, 22.309], [10.249, 9.14, 19.989], [8.283, 7.075, 18.619], [8.58, 4.094, 23.41], [5.178, 0.137, 19.58], [9.786, 6.547, 16.558], [6.91, 2.726, 18.412], [10.328, 1.508, 22.308], [5.078, 5.345, 21.824], [6.907, 4.069, 20.002], [8.921, 6.02, 14.157], [10.069, 7.414, 14.774], [8.543, 1.296, 12.856], [9.113, 9.614, 17.862], [7.174, 5.921, 13.659], [5.523, 5.907, 16.725], [3.756, 6.404, 16.367], [3.385, 1.85, 16.485], [10.032, 1.117, 16.229], [7.114, 2.387, 13.235], [3.364, 0.28, 15.252], [2.393, 5.298, 15.293], [10.035, 2.118, 13.975], [1.404, 1.344, 18.27], [5.04, 5.066, 11.206], [5.043, 2.071, 18.828], [8.7, 1.746, 18.423], [6.74, 5.528, 15.463], [5.377, 0.335, 15.01], [10.139, 9.031, 15.632], [1.232, 9.001, 12.434], [1.426, 6.86, 14.596]]}, "structure_after_r2SCAN": {"cell_angstrom": [10.5, 10.5, 29.0], "elements": "O O O O O Si Si O Si Si Si Si O O O O O O Si O O O Si O Si Si O Si Si O O O O O O Si O O O O Si O O O O Si Si Si O O O Si Si Si O O O O O O O Si O O O Si O O Si Si O O Hf O O O Hf Hf O O O O Hf O O Hf O O Hf O Hf O O O Hf O O O O O Hf Hf O O O O O O O Hf O O O O O O O Hf Hf Hf Hf O O O O O Hf O O Hf Hf O O Hf Hf O O Hf Hf O Hf Hf O O O Ga O O Ga Ga O O O Ga Po Po Po O O O O O O O Po O", "tags": "0001110111010010110000111011001110100011000101001010110000100111100011111221121121211121112222111222211222222112111211222111222222121121121112211111111111111111111111", "positions_angstrom": [[0.65, 7.372, 8.616], [7.923, 1.244, 8.844], [8.606, 9.774, 5.831], [6.087, 9.779, 17.468], [4.994, 9.525, 12.086], [7.532, 7.051, 9.978], [7.054, 9.508, 6.274], [3.316, 0.721, 10.98], [8.024, 2.824, 9.185], [5.466, 7.976, 11.953], [3.577, 5.791, 7.206], [9.418, 9.617, 16.038], [9.646, 9.429, 8.139], [1.666, 3.479, 5.279], [8.906, 7.852, 10.101], [0.365, 2.667, 7.377], [10.428, 3.564, 12.548], [2.55, 5.132, 11.251], [6.63, 6.561, 7.009], [2.725, 1.775, 6.901], [2.504, 6.864, 6.607], [7.392, 6.573, 8.454], [6.522, -0.155, 16.016], [0.934, 1.903, 10.949], [6.548, 4.472, 11.06], [6.426, 0.661, 8.582], [5.652, 0.461, 9.955], [0.047, 3.278, 10.969], [10.016, 9.482, 6.571], [9.395, 3.806, 5.507], [9.11, 3.031, 10.314], [7.612, 5.676, 10.842], [7.895, 9.667, 15.456], [0.58, 0.2, 6.388], [5.517, 1.599, 12.406], [1.262, 1.297, 7.391], [8.175, 3.65, 7.82], [7.003, 2.709, 5.58], [6.652, 3.334, 9.934], [6.372, 7.278, 13.089], [0.353, 3.848, 6.231], [1.536, 0.612, 8.819], [5.041, 6.431, 7.298], [10.508, 3.298, 15.799], [3.737, 4.37, 6.46], [6.875, 6.97, 18.842], [5.783, 1.675, 5.889], [3.136, 2.977, 5.895], [6.87, 4.071, 12.608], [4.432, 2.27, 5.162], [3.83, 4.918, 13.551], [7.929, 3.869, 6.233], [2.304, 4.478, 9.785], [2.216, 1.503, 10.065], [6.676, 9.743, 7.847], [6.801, 7.912, 6.104], [5.627, 1.62, 7.524], [6.175, 0.134, 5.448], [10.258, 7.66, 12.725], [0.434, 5.36, 6.847], [0.163, 8.031, 6.154], [10.181, 8.476, 9.337], [0.534, 9.288, 10.44], [6.234, 7.861, 10.514], [6.661, 1.45, 16.157], [0.928, 6.899, 7.06], [2.892, 5.455, 8.638], [7.207, 5.324, 6.122], [4.914, 0.504, 11.388], [3.861, 5.558, 12.055], [2.874, 2.945, 9.589], [0.695, 4.336, 9.903], [10.475, 2.051, 17.465], [1.627, -0.649, 21.589], [10.371, 7.456, 23.599], [0.888, 0.012, 13.178], [8.861, 4.479, 15.723], [3.374, 0.767, 22.072], [1.598, 5.86, 17.905], [10.39, 0.466, 20.025], [6.875, -0.602, 23.544], [6.995, 0.503, 19.939], [10.372, 6.016, 22.076], [6.961, 8.434, 19.494], [4.019, 7.18, 12.025], [8.625, 4.495, 19.433], [5.122, 7.13, 21.785], [3.866, 8.486, 19.272], [1.448, 9.711, 19.505], [3.301, 3.163, 19.714], [5.123, 8.604, 23.174], [8.634, 4.602, 21.59], [3.373, -0.602, 23.545], [8.62, 7.128, 21.788], [3.132, 1.699, 18.207], [3.228, 0.396, 19.872], [1.57, 8.314, 18.034], [6.869, 7.456, 23.602], [5.123, 1.882, 21.782], [6.875, 4.647, 23.544], [5.123, 3.353, 23.173], [1.618, 4.433, 19.328], [8.284, 2.862, 14.473], [10.376, 4.647, 23.549], [3.373, 4.648, 23.547], [3.374, 7.458, 23.6], [8.634, -0.65, 21.59], [1.626, 4.6, 21.59], [10.375, -0.604, 23.547], [10.392, 7.122, 18.161], [10.292, 3.328, 19.172], [8.624, 1.879, 21.787], [3.522, 5.704, 19.662], [5.388, 3.813, 17.638], [8.265, 3.688, 17.507], [1.623, 7.129, 21.789], [10.396, 5.748, 19.853], [3.273, 7.178, 17.937], [3.372, 6.018, 22.074], [6.871, 6.018, 22.076], [1.624, 8.603, 23.175], [5.666, 6.723, 17.76], [6.616, 5.798, 19.966], [1.848, 3.178, 17.66], [5.128, -0.645, 21.589], [10.375, 2.206, 23.597], [8.624, 8.602, 23.174], [6.872, 2.208, 23.598], [1.626, 1.879, 21.785], [1.626, 3.352, 23.174], [8.735, -0.608, 19.428], [3.376, 2.207, 23.599], [3.618, 8.421, 16.345], [5.018, 4.181, 19.602], [6.872, 0.769, 22.074], [10.241, 8.452, 19.778], [8.333, 6.382, 18.386], [8.627, 3.352, 23.174], [5.262, -0.568, 19.357], [9.905, 6.132, 16.332], [6.943, 2.018, 18.082], [10.375, 0.766, 22.073], [5.124, 4.603, 21.588], [6.957, 3.306, 19.74], [8.954, 5.7, 13.99], [10.216, 6.978, 14.514], [8.484, 1.113, 12.611], [9.304, 9.001, 17.56], [7.197, 5.756, 13.58], [5.546, 5.266, 16.56], [3.762, 5.703, 16.263], [3.451, 1.054, 16.266], [10.042, 0.635, 15.927], [7.1, 2.22, 13.132], [3.464, -0.561, 15.138], [2.41, 4.779, 15.074], [10.014, 1.78, 13.763], [1.384, 0.64, 18.016], [5.042, 5.006, 11.092], [5.085, 1.379, 18.586], [8.742, 1.088, 18.169], [6.814, 5.166, 15.319], [5.435, -0.519, 14.836], [10.398, 8.64, 15.243], [1.257, 8.808, 12.263], [1.548, 6.394, 14.44]]}, "run_times": ["melt and quench of 2 cells with the learned potential PET-MAD, 64 runs (166 atoms): 2,006 to 6,921 s each on 4 vCPUs (AMD EPYC, Intel Xeon).", "r²SCAN relaxation, 128 runs (166 atoms): 451 to 1,874 s each on 16 vCPUs (AMD EPYC, Intel Xeon).", "HSE06 single point, 4 runs (166 atoms): 658 to 1,834 s each on 16 vCPUs (AMD EPYC, Intel Xeon)."]}